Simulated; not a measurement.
{"formula": "V0.25Sn0.75O2", "space_group": "P4_2/mnm", "property": "random alloy", "of": {"alloy": "V1-xSnxO2", "x": 0.75}, "method": {"name": "r²SCAN+U (U = 1 eV on V) on a special quasirandom cell of 48 atoms, at 0 K and without the entropy of mixing; the gap is HSE06's without spin–orbit coupling, from that cell's highest filled level to its lowest empty one", "program": "The DFT code, and icet 4.0 for the arrangement", "known_error": "In our tests on seven magnetic oxides of Ti or V, HSE06's gap was 0.9 to 2.2 eV wider than the measured one."}, "notes": ["The gap is that of one small arrangement, whose outermost levels may lie on a few atoms, so it can differ in a larger cell.", "HSE06 can hold up the moments of an open d shell, and open a false gap in a compound that is really a metal, or make a real gap far too wide.", "r²SCAN+U can choose the wrong magnetic order for an end member, or give one to a crystal that really has none.", "The cell holds only 4 V atoms, so it is a rough stand-in for a random alloy.", "The distances are means over each shared site's 6 nearest atoms.", "The formation energy is relative to grey Sn, V's fitted energy and O₂'s fitted energy.", "Our list of phases has no other structure of this formula, so none was compared."], "caution": "Some of these results are doubtful; see the notes after them.", "values": {"band_gap_eV": 2.87, "mixing_energy_meV_per_atom": 24.5, "interaction_parameter_eV_per_shared_site": 0.392, "formation_energy_eV_per_atom": -2.066, "net_spin_moment_μB_per_atom": 0.08, "mean_sizes_of_spin_moments_in_atomic_spheres_μB": {"V": 0.84}, "density_g_per_cm3": 6.42, "volume_Å3_per_atom": 11.54, "volume_above_vegards_law_percent": 0.3, "mean_nearest_neighbour_distances_Å": {"V–O": 1.97, "Sn–O": 2.06}}, "structure": {"cell": {"a": 4.683, "c": 3.156}, "sites": [[{"V": 0.25, "Sn": 0.75}, "2a", 0, 0, 0], ["O", "4f", 0.3049, 0.3049, 0]], "relaxed_in": "r²SCAN+U", "starting_structure": "one between the relaxed VO2 and SnO2, both begun in the structure of VO2, which is a calculated one from the Materials Project"}, "ground_state": {"method": "r²SCAN+U", "program": "dft", "energy_above_hull_meV_per_atom": 24}, "notes_on_the_results": {"notes": ["The cell's spins were started in the ferromagnetic order that was found for VO2, with its ions' orbitals filled as in the end members. No other start was tried, so a lower state may exist, and a real alloy's spins may be disordered. The mixing energy is taken from each end member's own lowest state, which for SnO2 has no moments.", "A U can give moments to a compound with one d electron that really has none, as it does the metal SrVO₃, and VO₂, whose ions really pair. An end member here has similarly small moments, so the alloy's values may share that doubt.", "The structure is the supercell's average, in VO2's symmetry, and the atoms lie up to 0.14 Å from its sites. A learned potential took the relaxation's first steps, and DFT finished it."]}, "run_times": {"this_property": ["r²SCAN+U single point, 25 runs: from 2 s (6 atoms, 300 k-points, light settings) to 67 s (24 atoms, 100 k-points, spin-polarised, light settings) on 4 vCPUs, summing to 8.5 min.", "r²SCAN+U single point, 8 runs (spin-polarised): from 7 s (24 atoms, 80 k-points, light settings) to 3.0 min (48 atoms, 72 k-points) on 16 vCPUs (AMD EPYC), summing to 4.9 min.", "r²SCAN+U search for the lowest filling of the orbitals, 2 runs (spin-polarised, light settings): 24 s (24 atoms, 18 k-points) and 33 s (6 atoms, 54 k-points) on 4 vCPUs (AMD EPYC).", "r²SCAN+U relaxation, 3 runs (6 atoms): from 16 s (648 k-points, 6 steps) to 26 s (300 k-points, spin-polarised, 7 steps) on 4 vCPUs (AMD EPYC), summing to 60 s.", "r²SCAN+U relaxation, 4 runs (spin-polarised): from 27 s (12 atoms, 160 k-points, 6 steps) to 11 min (48 atoms, 50 k-points, 4 steps) on 16 vCPUs (AMD EPYC), summing to 16 min.", "r²SCAN+U single point with band energies, 4 runs (spin-polarised): from 15 s (12 atoms, 330 k-points, bands at 197 k-points) to 11 min (48 atoms, 72 k-points, bands at 82 k-points) on 16 vCPUs (AMD EPYC), summing to 19 min.", "r²SCAN+U single point with band energies (12 atoms, 330 k-points, bands at 7 k-points, spin-polarised): 56 s on 4 vCPUs (AMD EPYC).", "The learned potential PET-MAD, first guess at the structure, which DFT may not use (24 atoms): 10 s on 4 vCPUs (Intel Xeon).", "r²SCAN single point, 4 runs: from 5 s (6 atoms, 504 k-points) to 71 s (24 atoms, 40 k-points, spin-polarised) on 4 vCPUs (AMD EPYC), summing to 2.9 min.", "r²SCAN relaxation, 2 runs (24 atoms, 36 k-points): 11 s (4 steps) and 22 s (7 steps) on 16 vCPUs (AMD EPYC).", "r²SCAN relaxation, 2 runs (24 atoms): 20 s (20 k-points, 2 steps) and 1.8 min (36 k-points, 9 steps) on 4 vCPUs (AMD EPYC).", "r²SCAN single point with band energies, 2 runs (6 atoms, 504 k-points): 5 s (bands at 3 k-points) and 8 s (bands at 93 k-points) on 4 vCPUs (AMD EPYC).", "The learned potential PET-OMat, relaxations of the shaken end members, with the choice of their supercell (48 atoms): 15 s on 4 vCPUs (Intel Xeon).", "icet and the learned potential PET-OMat, search for a special quasirandom structure, and its relaxation to start DFT from (48 atoms): 31 s on 4 vCPUs (AMD EPYC).", "r²SCAN+U relaxation, unconverged (48 atoms, 50 k-points, spin-polarised, 6 steps): 13 min on 16 vCPUs (AMD EPYC).", "HSE06 single point with band energies (48 atoms, 16 k-points, bands at 2 k-points, spin-polarised): 20 min on 32 vCPUs (AMD EPYC).", "Together these used 26 vCPU-hours.", "Its runs, timed or not, include those on its pure end members."]}}